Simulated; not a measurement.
{"formula": "TiTa2C3", "space_group": "Immm", "property": "orbital make-up of the electronic states", "method": {"name": "r²SCAN, with Löwdin's projections of the states", "program": "our DFT code", "known_error": "In our tests on 61 crystals, our DFT code and VASP agreed within 0.05 eV on a centre and 1 point on a share nine times in ten, but another choice of orbitals often changes a share by 10 to 60% of itself, and typically moves a centre by 0.1 eV, or by 0.3 for an early metal's d and 0.7 for a metal's p."}, "notes": ["Our DFT code projects the states on free atoms' orbitals, made orthogonal by Löwdin's method, and our own script averages over energy, so counts and shares are approximate.", "A shell's centre is the mean energy of the middle 80% of its filled states, over all its element's atoms, and its marks are the means around their 10% and 90% points. Its count includes its share of the bonds, so a formally empty shell has one too.", "Energies are from the Fermi level, and states are counted down to −17 eV. A shell may have gaps between its marks, so its centre is a mean and needn't be a level. Weight in a distant band can pull a mark far out, and the centre too.", "Densities of states are of both spins, and are converged to about 5%, except beside narrow peaks and in dips. Those at the Fermi level are averaged over about 0.1 eV, so beside a steep edge they take in its tail.", "The rest of the states lies in shells that aren't named, such as most elements' outer s, or in no orbital, as between the atoms. Most metals' empty p shells aren't projected on, so their neighbours' counts and shares take in part of that weight.", "These states are calculated without spin–orbit coupling, which would split Ta 5d."], "structure": {"cell": {"a": 3.129, "b": 4.416, "c": 9.382}, "sites": [["Ti", "2a", 0, 0, 0], ["Ta", "4i", 0, 0, 0.3353], ["C", "2d", 0.5, 0, 0.5], ["C", "4j", 0.5, 0, 0.1646]], "relaxed_in": "r²SCAN", "starting_structure": "a calculated one from the Alexandria database"}, "values": {"filled_shells": {"Ti 3d": {"electrons_per_atom": 2.7, "centre_eV": -3.91, "lower_mark_eV": null, "upper_mark_eV": -0.9}, "Ta 5d": {"electrons_per_atom": 3.7, "centre_eV": null, "lower_mark_eV": null, "upper_mark_eV": -1.6}, "C 2p": {"electrons_per_atom": 3.4, "centre_eV": -4.51, "lower_mark_eV": -6.6, "upper_mark_eV": -2.0}}, "states_at_the_fermi_level_per_eV_per_atom": 0.29, "mean_states_per_eV_per_atom_in_ranges_from_the_fermi_level": {"−1.5 to 0 eV": 0.21, "−0.3 to 0 eV": 0.27, "0 to 0.3 eV": 0.32, "0 to 1.5 eV": 0.4}, "shares_at_the_fermi_level_percent": {"Ta 5d": 42, "Ti 3d": 31, "C 2p": 24, "the rest": 4}, "states_at_the_fermi_level_per_eV_per_atom_of_its_element": {"Ti 3d": 0.53, "Ta 5d": 0.36, "C 2p": 0.14}}, "ground_state": {"method": "r²SCAN", "program": "our DFT code", "energy_above_hull_meV_per_atom": 0, "magnetic_order": "none"}, "notes_on_the_results": {"notes": ["Part of Ta 5d lies far down, among the s bands, which pull its lower mark down to −11.2 eV, and can pull its centre too, which comes out at −5.13 eV, so neither is given as a value.", "Part of Ti 3d lies far down, among the s bands, which pull its lower mark down to −9.0 eV, so that isn't given as a value.", "Within 1.5 eV of the Fermi level the density of states, per eV and atom and averaged over about 0.1 eV, is highest (0.60) at the upper end of that range. Within 1.5 eV of the Fermi level it is lowest (0.14) at the lower end of that range."]}, "run_times": {"this_property": ["Our DFT code, r²SCAN single point with density of states (6 atoms, 12×12×12 k-mesh, 22×22×22 k-mesh for the density of states): 19 s on 16 vCPUs (AMD EPYC)."]}}